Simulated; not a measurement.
{"reaction": "Bi(NHtBu)3 → Bi(NHtBu)2 + NHtBu", "what": "Loss of NHtBu from tris(tert-butylamido)bismuth as a radical, in the gas", "ligands": {"NHtBu": "tert-butylamido"}, "about": "Each species is calculated as one uncharged molecule in vacuum, in its lowest form found, whatever its form in a real solid, liquid or vapour. Molecules are chosen to fill series, and some have never been made.", "series": ["Loss of NHtBu from M(NHtBu)3 as a radical, in the gas", "Loss of X from BiX3 as a radical, in the gas", "Loss of NHtBu from Bi(NHtBu)Z2 as a radical, in the gas"], "method": {"program": "The DFT code, in Gaussian basis sets, with all electrons and scalar relativity (X2C).", "structures": "Shapes, conformers and spins were searched with the learned potential OrbMol-v2. The lowest few of each spin were then relaxed in PBE0-D3(BJ), which also gave the harmonic vibrations. That used x2c-TZVPPall on C and H, and the energies' basis on other atoms.", "energies": "Single points on those structures, each with a search for lower electronic states, in x2c-TZVPPall (quadruple zeta from K on) with added diffuse functions, and with no counterpoise correction. Open shells are unrestricted, and so is a singlet where that lowers it. Each species has the spin that is lowest in ωB97M-V, which is the main method. ωB97M(2) is a double hybrid.", "thermal_terms": "An ideal gas at 1 bar, of rigid rotors with PBE0-D3(BJ)'s unscaled harmonic vibrations. The entropy of modes under about 100 cm⁻¹ is damped by Grimme's formula. Only one conformer counts, so entropies and free energies of floppy molecules are rough. All the methods share these terms, and the spin–orbit shift.", "charges_and_bond_orders": "Intrinsic charges and spin populations come from the DFT code's own form of intrinsic atomic orbitals, and bond orders are Wiberg–Mayer indices in similar orbitals.", "spin_orbit_coupling": "Its shift is that of self-consistent two-component PBE0, in a triple-zeta basis with spin–orbit core potentials on heavy atoms. A light degenerate radical has its first-order lowering instead, and a free F, Cl or Br atom has its hydride's shift plus that lowering (an atom's from the DFT code's built-in PBE atom)."}, "check_against_measurements": "This reaction counts as unchecked, as the check had too few cases like it. On 36 measured main-group bond enthalpies (nearly all to H, halogens or alkyls, and none of them to Ga or In), ωB97M-V is off by a mean of 10 kJ/mol (3.1%), and passes the marks that were set beforehand.", "check_of_the_search": "Of 139 random reactions that were searched again, with 2.5 times the effort and other random starts, 0 of 263 species and 2 of 32 saddles came out over 4 kJ/mol lower. The largest fall in a barrier was 41 kJ/mol (13%). The reaction enthalpies moved by a mean of 0.1 kJ/mol (0.04%). That leaves out 1 whose repeat hadn't ended.", "products_less_reactants": {"enthalpy_at_298_K_kJ_per_mol": {"ωB97M-V": 220.0, "PBE0-D3(BJ)": 212.9, "r²SCAN-D4": 202.6, "ωB97M(2)": 229.9}, "agreement": "The 4 values agree on its sign. They span 27 kJ/mol, or 12% of ωB97M-V's.", "its_parts_kJ_per_mol": {"ωB97M-V electronic energy": 239.9, "spin–orbit shift": -10.0, "PBE0-D3(BJ) zero-point energy": -10.3, "heating to 298 K": 0.4}, "PBE0-D3(BJ)_entropy_at_298_K_J_per_mol_K": 208, "ωB97M-V_Gibbs_energy_at_1_bar_kJ_per_mol": {"298 K": 158, "500 K": 113, "700 K": 68}, "D3(BJ)_dispersion's_part_of_PBE0's_value_kJ_per_mol": 21.4}, "the_broken_bond_in_PBE0-D3(BJ)": {"ligand": "NHtBu", "distances_Å": {"Bi–N": 2.138}, "bond_order": 0.84, "relaxed_force_constant_N_per_m": 209, "ligand's_intrinsic_charge_e": -0.35, "ligand's_Bader_charge_e": -0.47, "electronic_energy_to_part_the_unrelaxed_fragments_kJ_per_mol": 243, "their_relaxation_afterwards_kJ_per_mol": {"the rest": -6, "the ligand": -5}}, "ceilings_on_the_rate": {"method": "A rough ceiling, as no path was searched: the equilibrium constant, times the rate at which the two products would rejoin if every collision of hard spheres 5 Å across did so, and at most kT/h. A barrier to rejoining, a change of spin or the need to line up makes the real rate lower, perhaps by powers of ten. It's the forward rate alone, in the high-pressure limit, so a small molecule at a reactor's pressure can be far slower, and a surface far faster. The rates aren't checked against measurements, and an error of 10 kJ/mol changes one 8-fold at 300 °C. The methods share their entropies, whose error can be tenfold too, and isn't in the spread.", "200 °C": {"log10_of_the_rate_per_s": {"ωB97M-V": -3.4, "PBE0-D3(BJ)": -2.6, "r²SCAN-D4": -1.5, "ωB97M(2)": -4.5}, "spread_across_methods_in_powers_of_ten": 3.0, "in_ωB97M-V": {"set_by": "the products' parting", "ΔH_kJ_per_mol": 219, "log10_of_the_prefactor_of_exp(−ΔH/RT)_per_s": 20.7}}, "300 °C": {"log10_of_the_rate_per_s": {"ωB97M-V": 0.9, "PBE0-D3(BJ)": 1.5, "r²SCAN-D4": 2.5, "ωB97M(2)": 0.0}, "spread_across_methods_in_powers_of_ten": 2.5, "in_ωB97M-V": {"set_by": "the products' parting", "ΔH_kJ_per_mol": 217, "log10_of_the_prefactor_of_exp(−ΔH/RT)_per_s": 20.7}}, "400 °C": {"log10_of_the_rate_per_s": {"ωB97M-V": 3.9, "PBE0-D3(BJ)": 4.4, "r²SCAN-D4": 5.2, "ωB97M(2)": 3.1}, "spread_across_methods_in_powers_of_ten": 2.1, "in_ωB97M-V": {"set_by": "the products' parting", "ΔH_kJ_per_mol": 216, "log10_of_the_prefactor_of_exp(−ΔH/RT)_per_s": 20.7}}}, "species": [{"species": "Bi(NHtBu)3", "name": "tris(tert-butylamido)bismuth", "formula": "C12H30BiN3", "spin": "singlet", "starts_relaxed": {"by the learned potential": 48, "by DFT, until clearly higher": 3}, "in_PBE0-D3(BJ)": {"bonds_to_the_centre": [{"ligand": "NHtBu", "count": 3, "distances_Å": {"Bi–N": 2.138}, "bond_order": 0.84, "relaxed_force_constant_N_per_m": 209, "ligand's_intrinsic_charge_e": -0.35}], "angles_degrees": {"N–Bi–N": [89]}, "centre's_charge_e": {"intrinsic": 1.06, "Bader": 1.42}, "dipole_moment_D": 1.76, "highest_filled_level_eV": -5.68, "orbital_gap_eV": 5.38, "zero_point_energy_kJ_per_mol": 1083.2, "entropy_at_298_K_J_per_mol_K": 655, "strongest_harmonic_infrared_bands_[cm⁻¹,km/mol]": [[1248, 347], [3031, 147], [3103, 233], [3116, 197], [3134, 148]], "atoms_Å": "Bi 0.000 0.000 0.000; C 1.825 -2.715 -1.477; C 0.326 -2.587 -1.765; C -0.464 -3.359 -0.716; C 0.031 -3.169 -3.146; N -0.134 -1.202 -1.763; H 2.159 -3.754 -1.520; H 2.402 -2.141 -2.206; H 2.063 -2.329 -0.481; H -1.535 -3.264 -0.902; H -0.259 -2.984 0.292; H -0.199 -4.418 -0.726; H -1.035 -3.096 -3.364; H 0.333 -4.218 -3.204; H 0.575 -2.618 -3.917; H 0.338 -0.661 -2.482; C 2.982 1.573 -0.810; C 1.751 2.471 -0.860; C 1.935 3.515 -1.960; C 1.580 3.184 0.484; N 0.597 1.653 -1.217; H 2.896 0.825 -0.015; H 3.883 2.155 -0.610; H 3.106 1.048 -1.758; H 1.055 4.159 -2.026; H 2.803 4.148 -1.761; H 2.070 3.025 -2.925; H 0.684 3.809 0.471; H 2.436 3.822 0.717; H 1.472 2.459 1.296; H -0.239 2.224 -1.306; C -3.157 -0.661 1.574; C -2.955 0.674 0.853; C -2.402 1.705 1.829; C -4.300 1.161 0.317; N -2.041 0.573 -0.279; H -3.874 -0.575 2.395; H -3.527 -1.418 0.878; H -2.214 -1.022 1.993; H -2.240 2.658 1.322; H -3.088 1.863 2.663; H -1.447 1.378 2.253; H -5.027 1.281 1.125; H -4.708 0.444 -0.400; H -4.178 2.118 -0.192; H -2.397 -0.073 -0.978"}}, {"species": "Bi(NHtBu)2", "name": "bis(tert-butylamido)bismuth", "formula": "C8H20BiN2", "spin": "doublet", "⟨S²⟩_in_ωB97M-V": 0.754, "starts_relaxed": {"by the learned potential": 32, "by DFT, until clearly higher": 2}, "in_PBE0-D3(BJ)": {"bonds_to_the_centre": [{"ligand": "NHtBu", "count": 1, "distances_Å": {"Bi–N": 2.12}, "bond_order": 1.0, "relaxed_force_constant_N_per_m": 231, "ligand's_intrinsic_charge_e": -0.29}, {"ligand": "NHtBu", "count": 1, "distances_Å": {"Bi–N": 2.148}, "bond_order": 0.89, "relaxed_force_constant_N_per_m": 201, "ligand's_intrinsic_charge_e": -0.34}], "angles_degrees": {"N–Bi–N": [89]}, "centre's_charge_e": {"intrinsic": 0.63, "Bader": 0.92}, "centre's_intrinsic_spin_population": 0.83, "dipole_moment_D": 1.03, "highest_filled_level_eV": -4.76, "orbital_gap_eV": 2.68, "zero_point_energy_kJ_per_mol": 721.0, "entropy_at_298_K_J_per_mol_K": 531, "strongest_harmonic_infrared_bands_[cm⁻¹,km/mol]": [[1240, 133], [1257, 92], [3039, 70], [3115, 189], [3133, 101]], "atoms_Å": "Bi 0.000 0.000 0.000; C -2.618 2.580 0.946; C -1.112 2.783 1.133; C -0.693 2.257 2.499; C -0.787 4.273 1.041; N -0.346 2.089 0.111; H -3.192 3.116 1.706; H -2.934 2.939 -0.036; H -2.867 1.518 1.012; H 0.383 2.374 2.640; H -0.945 1.197 2.605; H -1.208 2.794 3.297; H 0.282 4.436 1.185; H -1.336 4.842 1.795; H -1.061 4.664 0.058; H -0.531 2.430 -0.825; C -1.485 -1.769 -2.778; C -1.188 -0.276 -2.938; C -2.409 0.531 -2.520; C -0.864 0.018 -4.401; N -0.037 0.159 -2.142; H -0.612 -2.364 -3.059; H -2.325 -2.083 -3.403; H -1.735 -1.998 -1.739; H -2.225 1.599 -2.654; H -3.279 0.251 -3.116; H -2.654 0.358 -1.469; H -0.654 1.080 -4.535; H -1.696 -0.261 -5.051; H 0.016 -0.546 -4.721; H 0.805 -0.269 -2.511"}}, {"species": "NHtBu", "name": "tert-butylaminyl radical", "formula": "C4H10N", "smiles": "CC(C)(C)[NH]", "spin": "doublet", "⟨S²⟩_in_ωB97M-V": 0.754}], "run_times": ["search over shapes, conformers and spins, with the learned potential OrbMol-v2, 3 runs (15 to 46 atoms): 44 to 628 s each on 4 vCPUs (AMD EPYC, Intel Xeon).", "PBE0-D3(BJ) relaxations and vibrations, in the DFT code, 2 runs (31 to 46 atoms): 825 to 1,350 s each on 16 vCPUs (AMD EPYC).", "single points in four functionals, with PBE0's charges and bond orders, in the DFT code, 2 runs (31 to 46 atoms): 186 to 400 s each on 16 vCPUs (AMD EPYC).", "PBE0-D3(BJ) relaxations and vibrations, in the DFT code (15 atoms): 48 s on 4 vCPUs (AMD EPYC).", "single points in four functionals, with PBE0's charges and bond orders, in the DFT code (15 atoms): 65 s on 4 vCPUs (AMD EPYC).", "PBE0 single points without and with spin–orbit coupling, in the DFT code, 2 runs (31 to 46 atoms): 48 to 119 s each on 16 vCPUs (AMD EPYC).", "PBE0 single points without and with spin–orbit coupling, in the DFT code (15 atoms): 109 s on 4 vCPUs (AMD EPYC).", "PBE0-D3(BJ) single points of the two unrelaxed fragments, in the DFT code (31 atoms): 20 s on 16 vCPUs (AMD EPYC)."]}